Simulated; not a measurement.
{"formula": "Pd2Au6Bi", "space_group": "C2/m", "property": "optical response and colour of a metal", "method": {"name": "r²SCAN", "program": "dft", "known_error": "In our tests on 21 metals, its reflectance near 633 nm missed the measured one by 4 percentage points in the median, but by 19 to 28 in copper, TiN and AuAl₂, and in an earlier test by 38 in VN."}, "notes": ["The spectrum is that of independent particles, without local fields or spin–orbit coupling. The free electrons' damping isn't calculated, but taken as 0.1 eV. The transitions between bands are smeared by 0.1 eV, and their lifetimes, which would smooth peaks and dips, are left out.", "A reflectance is a flat surface's at normal incidence, and the colour is that of its mirror reflection in daylight. They and ε are means over polarisations. The film is free-standing and has that mean ε, and the sunlight is AM1.5G. The sphere is far smaller than the wavelength, and a value for a range is a mean over photon energy.", "r²SCAN puts the filled d bands of Au too high, so any transitions from them begin too low, in a true metal by some tenths of an eV.", "The lowest plasmon is taken as the first energy at which ε₁ rises through zero with an ε₂ under 2, or under 5 if that zero is sharp."], "structure": {"cell": {"a": 12.973, "b": 4.166, "c": 6.385, "beta": 110.08}, "sites": [["Pd", "4i", 0.4522, 0, 0.6781], ["Au", "4i", 0.1095, 0, 0.6469], ["Au", "4i", 0.2336, 0, 0.3449], ["Au", "4i", 0.3254, 0, 0.9903], ["Bi", "2a", 0, 0, 0]], "relaxed_in": "r²SCAN", "starting_structure": "a calculated one from the Alexandria database"}, "values": {"unscreened_plasma_energy_of_free_electrons_eV": 5.08, "least_unscreened_plasma_energy_over_polarisations_eV": 4.34, "polarisation_of_plasmon_and_onset": "in the direction in which the crystal conducts best", "lowest_plasmon_eV": null, "interband_onset_eV": null, "reflectance_percent": {"450 nm": 55, "550 nm": 58, "633 nm": 63, "650 nm": 64}, "permittivity_at_633_nm": {"ε1": -8.7, "ε2": 16}, "interband_ε2": {"0.5 eV": 107, "0.75 eV": 83, "1 eV": 45, "1.25 eV": 28, "1.5 eV": 21, "2 eV": 15, "3 eV": 11, "5 eV": 6.0}, "plasmonic_quality_−ε1/ε2_at_633_nm": 0.56, "colour_CIELAB": {"L*": 81, "a*": 1, "b*": 4, "C*": 4}, "sunlight_absorbed_by_an_opaque_piece_percent": 32, "daylight_through_a_10_nm_film_percent": 28, "width_of_hyperbolic_range_eV": 0.0, "absorption_of_a_small_sphere_in_water_um2_per_um3": {"400 to 700 nm": 20, "700 to 1350 nm": 3.9}, "mean_interband_ε2_from_800_to_2500_nm": 54}, "ground_state": {"method": "r²SCAN", "program": "dft", "energy_above_hull_meV_per_atom": 62, "magnetic_order": "none"}, "notes_on_the_results": {"notes": ["The free electrons' plasma energy is 5.08 eV (5.7 along b, 5.1 nearly perpendicular to the ab plane and 4.3 at 5° from a). The plasmon is given for light polarised in the direction in which the crystal conducts best. That polarisation's ε₁ first rises through zero at 8.77 eV, but with an ε₂ of 3.1 that is too damped to count as a plasmon. With such a loss a zero counts only if its width is under a fifth of its energy, and this one's width is more than that energy. That polarisation has no plasmon up to 24 eV.", "For light polarised in the direction in which the crystal conducts best, the ε₂ of the transitions between bands is already over 1 at 0.3 eV, the lowest energy that is looked at, so no onset is given.", "At 633 nm, depending on the polarisation, the reflectance runs from 61 to 66%, a contrast of 5 points.", "The absorption of a small sphere of it in water has no strong, clear peak between 0.5 and 5 eV, but rises to 73 μm² per μm³ by 5 eV. The sphere's plasmon needs ε₁ near −3.5 and a small ε₂."]}, "run_times": {"this_property": ["r²SCAN single point with independent-particle optics (9 atoms, 432 k-points, 142 bands, k·p interpolation between the k-points): 57 s on 16 vCPUs (AMD EPYC)."]}}